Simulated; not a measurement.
{"formula": "AuCr2S4", "space_group": "Fd-3m", "property": "band gap", "method": {"name": "HSE06, without phonons or spin–orbit coupling", "program": "dft", "known_error": "In our tests HSE06 left no gap in two magnets that are measured to have one of about 1 eV or more."}, "notes": ["The calculation keeps the crystal's symmetry, so it could miss a gap that needs orbitals or charges to order, or atoms to pair.", "The remaining notes are on the crystal's structure and ground state.", "Without a U, r²SCAN can turn an insulating sulfide or selenide with moments into a metal, as r²SCAN did GaV₄S₈ in our tests, though most such metals had no gap in HSE06 either.", "r²SCAN can give a metal moments that are too large, or that the real one lacks, and can choose the wrong order."], "structure": {"origin_choice": 2, "cell": {"a": 10.095}, "sites": [["Au", "8a", 0.125, 0.125, 0.125], ["Cr", "16d", 0.5, 0.5, 0.5], ["S", "32e", 0.2633, 0.2633, 0.2633]], "relaxed_in": "r²SCAN", "starting_structure": "a guess, made by putting other elements into another crystal's structure, and relaxing or resizing it with learned potentials"}, "values": {"band_gap_eV": 0.0}, "ground_state": {"method": "r²SCAN", "program": "dft", "energy_above_hull_meV_per_atom": 58, "band_gap_eV": 0.0, "band_gap_with_spin_orbit_eV": 0.0, "magnetic_order": "ferromagnetic"}, "notes_on_the_results": {"notes": ["Neither spin has a gap at the Fermi level in HSE06."]}, "run_times": {"this_property": ["HSE06 single point with band energies, 2 runs (14 atoms, 4×4×4 k-mesh, bands at 5 k-points, spin-polarised): 2.9 to 3.0 min each on 16 vCPUs.", "PBEsol+U single point, 6 runs (14 atoms, 2×2×2 k-mesh, spin-polarised): 7 to 10 s each on 4 vCPUs (AMD EPYC), summing to 53 s.", "PBEsol+U search for the lowest filling of the orbitals (14 atoms, 2×2×2 k-mesh, spin-polarised, light settings): 4 s on 4 vCPUs (AMD EPYC).", "Together these used 1.7 vCPU-hours."]}}